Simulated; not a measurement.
{"conductor": "Mo (bcc)", "space_group": "Im-3m (229)", "shape": "a free-standing (110) film", "atoms_in_the_bare_cut's_repeat": "Mo2", "nominal_thickness_nm_at_r²SCAN's_lattice": 0.45, "series": ["The (110) films of Mo (bcc)"], "about": "The ballistic conductance counts the channels that are open along the current, with the atoms at rest. It's the most that this perfect periodic structure could pass, with ideal contacts, and isn't a resistivity: a real line conducts far less once it's longer than a mean free path, and roughness can scatter its surface's states most.", "method": "Plane-wave PAW DFT in VASP, in r²SCAN, PBEsol, RPBE and PBEsol+SOC, at 450 eV, with the datasets Mo_pv, about 15 Å of vacuum and no dipole correction. The structure is r²SCAN's, and in PBEsol and RPBE it's scaled evenly to that method's own bulk volume, without being relaxed again. PBEsol+SOC adds spin–orbit coupling to PBEsol's converged potential, without further self-consistency. The self-consistent run, which gives the work function, has a Gaussian smearing of 0.06 eV, and k-points that span 60 Å or more. In its fixed potential we took the bands and their slopes at 831 k-points in r²SCAN, on a mesh that is 2 times as fine near the Fermi level. Our own script then continued each level linearly across its cell of that mesh, found the chemical potential at 300 K, and averaged the number of open channels over the electrons' energies. The bulk's values are calculated likewise, along the same direction. The nominal thickness is that of a layer that holds the conductor's atoms at the bulk's mean volume for an atom. The excess energy is at 0 K, over as much of the bulk crystal as its atoms make. 1 fΩ m² is 10⁻¹⁵ Ω m², and one quantum is 77.5 µS.", "structure_found_by": "It's a flat cut through the crystal. It keeps r²SCAN's bulk lattice along its plane, in the shortest repeat. PBEsol relaxed all its atoms, both as cut and from a shaken start with no symmetry. The shaken one ended no lower, to within 3 meV, so r²SCAN then relaxed the other. Longer repeats and other packings weren't searched, so it needn't be the lowest form, and a real film might reconstruct or break up. r²SCAN's relaxation has 0.1 eV of smearing, and k-points that span 40 Å or more. With those it also tried a start with parallel moments and one with mixed signs. No moment of 0.1 μB stayed that lowers the cell by 3 meV, so the final runs start with no spin.", "tests": "Our sums gave free electrons' exact conductance within 1% in one, two and three dimensions, but they can miscount at a node or a small gap, usually upwards, unless the mesh there is very fine. Several metals' bulk conductances are within about 1% of those that a second code, our DFT code, gave by another method, and CoSi's and CuAl2's within 3%. A finer mesh moved most tested bulks' by at most about 1%. In seven films, of Cu, Ru, Mo, NiAl, MoP, CoSi and NbAs, a cutoff of 600 eV, 5 Å more vacuum, denser k-points or a finer mesh for the bands moved r²SCAN's conductance by at most 1.1%, its excess energy by 0.4% and its work function by 0.03 eV (0.7%). ", "lab_check": "The conductance hasn't been checked against measurements. The work functions missed our check, on 24 clean faces of ten elements, in films of 1.5 nm or more, against Derry, Kern and Worth's recommended values (as arXiv:1902.07811 quotes them). On average r²SCAN's were 0.28 eV (5.9%) off, PBEsol's 0.20 eV (4.2%) and RPBE's 0.41 eV (8.7%), mostly too low, where our mark was 5%. Their changes between faces were 38 to 43% off, against a mark of 35%, though about 89% had the right sign.", "results": {"r²SCAN": {"ballistic_conductance_along": {"[1-1-1]": {"in_quanta_of_2e2_over_h_per_nm_of_width": 10.1, "per_area_of_the_cross_section_per_fOhm_m2": 1.75, "the_bulk's_per_fOhm_m2": 1.2, "over_the_bulk's": 1.46, "quanta_with_the_chemical_potential_shifted_by_eV": {"-0.2": 9.99, "-0.1": 10.0, "+0.1": 10.1, "+0.2": 10.4}, "conductivity_over_the_bulk's_if_all_states_had_one_lifetime": 1.17}, "[001]": {"in_quanta_of_2e2_over_h_per_nm_of_width": 10.9, "per_area_of_the_cross_section_per_fOhm_m2": 1.89, "the_bulk's_per_fOhm_m2": 1.23, "over_the_bulk's": 1.53, "quanta_with_the_chemical_potential_shifted_by_eV": {"-0.2": 10.9, "-0.1": 11.0, "+0.1": 10.8, "+0.2": 11.1}, "conductivity_over_the_bulk's_if_all_states_had_one_lifetime": 1.23}}, "density_of_states_at_the_chemical_potential_per_eV_and_atom_of_the_conductor": 0.917, "the_bulk's_density_of_states": 0.543, "work_function_eV": 4.46, "excess_energy_eV_per_atom": 1.277, "excess_energy_per_nominal_surface_J_m2": 2.91}, "PBEsol": {"lengths_scaled_by": 0.992, "ballistic_conductance_along": {"[1-1-1]": {"in_quanta_of_2e2_over_h_per_nm_of_width": 10.6, "per_area_of_the_cross_section_per_fOhm_m2": 1.85, "the_bulk's_per_fOhm_m2": 1.29, "over_the_bulk's": 1.44, "quanta_with_the_chemical_potential_shifted_by_eV": {"-0.2": 10.1, "-0.1": 10.5, "+0.1": 10.8, "+0.2": 11.1}, "conductivity_over_the_bulk's_if_all_states_had_one_lifetime": 1.14}, "[001]": {"in_quanta_of_2e2_over_h_per_nm_of_width": 11.4, "per_area_of_the_cross_section_per_fOhm_m2": 1.99, "the_bulk's_per_fOhm_m2": 1.31, "over_the_bulk's": 1.52, "quanta_with_the_chemical_potential_shifted_by_eV": {"-0.2": 10.9, "-0.1": 11.3, "+0.1": 11.5, "+0.2": 12.1}, "conductivity_over_the_bulk's_if_all_states_had_one_lifetime": 1.19}}, "density_of_states_at_the_chemical_potential_per_eV_and_atom_of_the_conductor": 0.983, "the_bulk's_density_of_states": 0.584, "work_function_eV": 4.49, "excess_energy_eV_per_atom": 1.303, "excess_energy_per_nominal_surface_J_m2": 3.02}, "RPBE": {"lengths_scaled_by": 1.0062, "ballistic_conductance_along": {"[1-1-1]": {"in_quanta_of_2e2_over_h_per_nm_of_width": 10.2, "per_area_of_the_cross_section_per_fOhm_m2": 1.76, "the_bulk's_per_fOhm_m2": 1.22, "over_the_bulk's": 1.44, "quanta_with_the_chemical_potential_shifted_by_eV": {"-0.2": 9.97, "-0.1": 10.1, "+0.1": 10.3, "+0.2": 10.5}, "conductivity_over_the_bulk's_if_all_states_had_one_lifetime": 1.15}, "[001]": {"in_quanta_of_2e2_over_h_per_nm_of_width": 10.9, "per_area_of_the_cross_section_per_fOhm_m2": 1.88, "the_bulk's_per_fOhm_m2": 1.25, "over_the_bulk's": 1.51, "quanta_with_the_chemical_potential_shifted_by_eV": {"-0.2": 10.8, "-0.1": 11.0, "+0.1": 10.8, "+0.2": 11.1}, "conductivity_over_the_bulk's_if_all_states_had_one_lifetime": 1.2}}, "density_of_states_at_the_chemical_potential_per_eV_and_atom_of_the_conductor": 1.01, "the_bulk's_density_of_states": 0.602, "work_function_eV": 4.25, "excess_energy_eV_per_atom": 1.117, "excess_energy_per_nominal_surface_J_m2": 2.51}, "PBEsol+SOC": {"lengths_scaled_by": 0.992, "ballistic_conductance_along": {"[1-1-1]": {"in_quanta_of_2e2_over_h_per_nm_of_width": 10.5, "per_area_of_the_cross_section_per_fOhm_m2": 1.83, "the_bulk's_per_fOhm_m2": 1.28, "over_the_bulk's": 1.43, "quanta_with_the_chemical_potential_shifted_by_eV": {"-0.2": 9.97, "-0.1": 10.4, "+0.1": 10.7, "+0.2": 11.0}, "conductivity_over_the_bulk's_if_all_states_had_one_lifetime": 1.13}, "[001]": {"in_quanta_of_2e2_over_h_per_nm_of_width": 11.2, "per_area_of_the_cross_section_per_fOhm_m2": 1.96, "the_bulk's_per_fOhm_m2": 1.3, "over_the_bulk's": 1.51, "quanta_with_the_chemical_potential_shifted_by_eV": {"-0.2": 10.8, "-0.1": 11.2, "+0.1": 11.4, "+0.2": 11.8}, "conductivity_over_the_bulk's_if_all_states_had_one_lifetime": 1.18}}, "density_of_states_at_the_chemical_potential_per_eV_and_atom_of_the_conductor": 0.985, "the_bulk's_density_of_states": 0.583}}, "agreement_on_the_conductance_per_area": {"[1-1-1]": {"range_across_methods_as_percent_of_their_mean": 6, "it_is": "above the bulk's in every method"}, "[001]": {"range_across_methods_as_percent_of_their_mean": 6, "it_is": "above the bulk's in every method"}}, "inside_the_film": {"about": "In r²SCAN. The shares of the conductance along [1-1-1] weigh each state by its projections on the atoms' spheres, which favour d orbitals.", "layers": 2, "spacings_of_the_top_layers_in_the_bulk_and_here_A": [[2.23, 2.013]], "percent_of_the_conductance_by_layer_from_the_top": [["Mo", 50.0], ["Mo", 50.0]]}, "structure_in_r²SCAN": {"repeat_A": [[2.7315, 0.0, 0.0], [-0.9105, 2.5753, 0.0]], "currents'_directions": {"[1-1-1]": [1.0, 0.0, 0.0], "[001]": [0.577, 0.816, 0.0]}, "atoms_A": [["Mo", 0.91, 1.288, 7.593], ["Mo", 0.0, 0.0, 9.607]]}, "run_times": ["r²SCAN relaxation of a bulk crystal, in VASP, 2 runs (1 atoms): 13 to 24 s each on 16 vCPUs (AMD EPYC).", "r²SCAN bands of a bulk crystal, in VASP (1 atoms): 185 s on 16 vCPUs (AMD EPYC).", "PBEsol relaxation of a bulk crystal, in VASP, 2 runs (1 atoms): 6 to 12 s each on 16 vCPUs (AMD EPYC).", "PBEsol bands of a bulk crystal, in VASP (1 atoms): 104 s on 16 vCPUs (AMD EPYC).", "RPBE relaxation of a bulk crystal, in VASP, 2 runs (1 atoms): 9 to 10 s each on 16 vCPUs (AMD EPYC).", "RPBE bands of a bulk crystal, in VASP (1 atoms): 79 s on 16 vCPUs (AMD EPYC).", "PBEsol bands with spin–orbit coupling of a bulk crystal, in VASP (1 atoms): 336 s on 16 vCPUs (AMD EPYC).", "PBEsol relaxation of a film, in VASP, 2 runs (2 atoms): 41 to 52 s each on 16 vCPUs (AMD EPYC, Intel Xeon).", "r²SCAN relaxation of a film, in VASP (2 atoms): 65 s on 16 vCPUs (AMD EPYC).", "r²SCAN single point of a film, in VASP, 2 runs (2 atoms): 100 to 148 s each on 16 vCPUs (AMD EPYC).", "r²SCAN bands of a film, in VASP (2 atoms): 554 s on 16 vCPUs (AMD EPYC).", "r²SCAN single point of a bulk crystal, in VASP (1 atoms): 61 s on 16 vCPUs (AMD EPYC).", "PBEsol bands of a film, in VASP (2 atoms): 206 s on 16 vCPUs (AMD EPYC).", "PBEsol single point of a bulk crystal, in VASP (1 atoms): 27 s on 16 vCPUs (AMD EPYC).", "RPBE bands of a film, in VASP (2 atoms): 179 s on 16 vCPUs (AMD EPYC).", "RPBE single point of a bulk crystal, in VASP (1 atoms): 32 s on 16 vCPUs (AMD EPYC).", "PBEsol bands with spin–orbit coupling of a film, in VASP (2 atoms): 669 s on 16 vCPUs (AMD EPYC)."]}